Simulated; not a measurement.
{"material": "BeCu on Si(001)", "family": "metallic compounds on silicon and germanium", "design": {"semiconductor": "Si", "face": "(001)", "contact": "BeCu"}, "name": "BeCu on Si(001)", "semiconductor": "Si", "semiconductor_face": "(001)", "contact": "BeCu", "contact_structure": "relaxed from COD 9008807", "contact_space_group": "Pm-3m", "spin": "none, so any magnetic order is left out", "terminating_element": null, "segregated_element": null, "method": "Periodic cells of alternating semiconductor and contact, each with two interfaces and its own orientation of the contact, which takes the strain. The learned potential PET-MAD chose each cell's endings and arrangement. Our DFT code then relaxed all but the semiconductor's middle in r²SCAN (PAW, 480 eV). A barrier joins r²SCAN's Fermi level to the bulk's HSE06 band edges through the electrostatic potential in that middle, with spin–orbit coupling in the valence edge. It and the interface energy are means of the cell's two interfaces. The interface energy is against the bulk semiconductor and the strained contact, whose strain energy is the learned potential's, at the chemical potentials given, which are in the middle of any range that is left free, and against the pure element for any added atoms. That with no reservoir has each cell at the potentials that favour it least, of those that the two crystals allow. A relaxation has settled once its forces are under 0.12 eV/Å and the next step promises under 0.03 eV, or once they are under 0.35 eV/Å and two steps have gained under 0.03 eV.", "check_against_measurements": {"summary": "This method failed its comparison with measurements on such contacts. Against published barriers of 12 compound contacts on Si and Ge, half of them sputtered nitrides and most with one reading, it was 0.30 eV off (root mean square). The difference between two contacts was 0.36 eV off, which is worse than the 0.26 eV of predicting none, and had the right sign in only 7 of 18 pairs that differ by 0.2 eV or more. Three of the nitrides, including the worst miss, had an amorphous layer at the interface, which the calculation lacks, but it fails without them too. SiGe and interface energies are unchecked. So these values are this method's, and aren't known to be a real contact's.", "properties": {}}, "notes": ["every interface is clean and at 0 K; the search lets the outer 3 to 4 Å of each crystal mix, which for a reactive metal can take up most or all of the contact, as that may be only 11 Å thick", "the search is short and can miss the lowest arrangement, and the barriers have no image lowering or band bending", "the k-mesh is shifted to leave out the zone's centre, so states at a band's very edge aren't sampled; a negative barrier means that the Fermi level lies in the band, and its size is rough", "VASP supplied the band edges' small steps from the k-mesh to the true extrema, and the spin–orbit shift"], "electron_barrier_eV": 0.39, "hole_barrier_eV": 0.73, "hse06_band_gap_eV": 1.12, "interface_energy_J_per_m2": 1.11, "interface_energy_with_no_reservoir_J_per_m2": 1.2, "values_are": "means over the cells", "cells_without_a_result": 0, "barrier_standard_error_eV": 0.22, "barrier_standard_error_is": "from these cells' scatter", "chemical_potentials_against_the_elements_eV": {"Si": 0.0, "Be": -0.11, "Cu": -0.11}, "cells": [{"contact_face": "(100)", "contact_strains_percent": [1.7, 1.7], "area_angstrom2": 59.2, "formula": "Be40Cu52Si64", "electron_barrier_eV": 0.17, "hole_barrier_eV": 0.95, "interface_energy_J_per_m2": 1.01, "k_mesh": [4, 4, 1], "largest_force_eV_per_angstrom": 0.049, "relaxation_settled": true, "thickest_mixed_layer_angstrom": 0.0, "contact_atoms": 92, "contact_atoms_over_3.6_angstrom_from_the_semiconductors": 64, "structure_from_the_learned_potential": {"lattice_angstrom": [[7.693, 0.0, 0.0], [0.0, 7.693, 0.0], [0.001, -1.935, 36.597]], "species": ["Cu", "Cu", "Cu", "Cu", "Cu", "Cu", "Cu", "Cu", "Be", "Be", "Be", "Be", "Be", "Be", "Be", "Be", "Cu", "Cu", "Cu", "Cu", "Cu", "Cu", "Cu", "Cu", "Si", "Si", "Si", "Si", "Cu", "Cu", "Si", "Si", "Si", "Si", "Si", "Si", "Si", "Si", "Si", "Si", "Si", "Si", "Si", "Si", "Si", "Si", "Si", "Si", "Si", "Si", "Si", "Si", "Si", "Si", "Si", "Si", "Si", "Si", "Si", "Si", "Si", "Si", "Si", "Si", "Si", "Si", "Si", "Si", "Si", "Si", "Si", "Si", "Si", "Si", "Si", "Si", "Si", "Si", "Si", "Si", "Si", "Si", "Si", "Si", "Si", "Si", "Cu", "Cu", "Si", "Si", "Si", "Si", "Cu", "Cu", "Cu", "Cu", "Cu", "Cu", "Cu", "Cu", "Be", "Be", "Be", "Be", "Be", "Be", "Be", "Be", "Cu", "Cu", "Cu", "Cu", "Cu", "Cu", "Cu", "Cu", "Be", "Be", "Be", "Be", "Be", "Be", "Be", "Be", "Cu", "Cu", "Cu", "Cu", "Cu", "Cu", "Cu", "Cu", "Be", "Be", "Be", "Be", "Be", "Be", "Be", "Be", "Cu", "Cu", "Cu", "Cu", "Cu", "Cu", "Cu", "Cu", "Be", "Be", "Be", "Be", "Be", "Be", "Be", "Be"], "cartesian_positions_angstrom": [[1.927, 5.777, -14.401], [1.928, 1.931, -14.401], [5.773, 5.776, -14.4], [5.774, 1.93, -14.4], [0.016, 7.699, -14.368], [3.835, 3.853, -14.369], [3.836, 7.7, -14.369], [0.014, 3.853, -14.368], [5.769, 3.852, -13.131], [5.771, 7.698, -13.132], [1.924, 7.699, -13.081], [1.923, 3.853, -13.082], [0.066, 1.929, -13.061], [0.066, 5.776, -13.061], [3.79, 5.776, -13.062], [3.792, 1.929, -13.062], [5.774, 5.776, -11.912], [5.776, 1.928, -11.911], [0.04, 3.853, -11.735], [3.802, 3.854, -11.738], [3.806, 7.7, -11.738], [0.042, 0.007, -11.735], [1.928, 1.932, -11.633], [1.927, 5.779, -11.632], [7.614, 5.778, -10.282], [7.614, 1.932, -10.282], [3.935, 1.932, -10.28], [3.935, 5.778, -10.28], [5.761, 3.852, -10.263], [5.765, 7.698, -10.261], [1.927, 5.772, -8.954], [1.928, 1.926, -8.954], [5.776, 1.927, -8.727], [5.776, 5.773, -8.727], [1.926, 3.849, -7.57], [1.925, 7.696, -7.57], [5.771, 7.695, -7.382], [5.771, 3.848, -7.381], [3.802, 3.847, -6.122], [3.802, 0.0, -6.123], [0.049, 3.847, -6.122], [0.048, 0.0, -6.123], [3.846, 5.77, -4.76], [3.846, 1.923, -4.76], [0.0, 5.77, -4.76], [0.0, 1.923, -4.76], [5.77, 1.923, -3.4], [5.77, 5.77, -3.4], [1.923, 1.923, -3.4], [1.923, 5.77, -3.4], [5.77, 3.846, -2.04], [5.77, 7.693, -2.04], [1.923, 3.846, -2.04], [1.923, 7.693, -2.04], [0.0, 0.0, -0.68], [0.0, 3.846, -0.68], [3.846, 0.0, -0.68], [3.846, 3.846, -0.68], [0.0, 1.923, 0.68], [0.0, 5.77, 0.68], [3.846, 1.923, 0.68], [3.846, 5.77, 0.68], [1.923, 5.77, 2.04], [1.923, 1.923, 2.04], [5.77, 5.77, 2.04], [5.77, 1.923, 2.04], [1.923, 7.693, 3.4], [1.923, 3.846, 3.4], [5.77, 7.693, 3.4], [5.77, 3.846, 3.4], [3.846, 3.846, 4.76], [3.846, 0.0, 4.76], [0.0, 3.846, 4.76], [0.0, 0.0, 4.76], [3.894, 5.769, 6.124], [3.894, 1.923, 6.124], [7.642, 5.769, 6.124], [7.642, 1.922, 6.124], [1.922, 1.92, 7.379], [1.922, 5.766, 7.378], [5.768, 5.764, 7.573], [5.768, 1.918, 7.573], [1.921, 7.69, 8.724], [1.921, 3.844, 8.724], [5.767, 7.686, 8.953], [5.767, 3.84, 8.953], [1.933, 1.919, 10.26], [1.931, 5.765, 10.262], [0.083, 7.688, 10.278], [0.083, 3.842, 10.278], [3.761, 3.843, 10.28], [3.761, 7.689, 10.28], [5.77, 3.846, 11.632], [5.77, 0.0, 11.632], [7.655, 5.766, 11.735], [7.657, 1.919, 11.735], [3.892, 1.919, 11.739], [3.891, 5.765, 11.739], [1.921, 3.84, 11.91], [1.921, 7.688, 11.91], [3.907, 7.687, 13.059], [3.908, 3.841, 13.059], [7.634, 3.841, 13.06], [7.634, 7.687, 13.06], [5.772, 5.766, 13.08], [5.773, 1.92, 13.08], [1.926, 5.764, 13.129], [1.926, 1.917, 13.13], [7.683, 1.919, 14.369], [7.683, 5.766, 14.369], [3.862, 5.765, 14.37], [3.863, 1.919, 14.37], [1.926, 3.842, 14.401], [1.926, 7.688, 14.401], [5.772, 7.69, 14.402], [5.772, 3.844, 14.402], [5.773, 5.766, 15.689], [3.852, 3.842, 15.692], [5.774, 1.919, 15.689], [3.852, 7.688, 15.692], [1.927, 5.764, 15.693], [0.001, 3.842, 15.692], [1.927, 1.918, 15.692], [0.001, 7.688, 15.692], [3.853, 5.765, 16.992], [1.926, 3.842, 16.991], [3.853, 1.919, 16.992], [1.927, 7.688, 16.991], [0.0, 5.765, 16.992], [5.773, 3.842, 17.007], [0.0, 1.919, 16.992], [5.773, 7.689, 17.007], [5.774, 5.765, 18.304], [3.85, 3.841, 18.298], [5.773, 1.918, 18.304], [3.851, 7.688, 18.298], [1.927, 5.764, 18.292], [0.004, 3.841, 18.298], [1.927, 1.918, 18.292], [0.004, 7.688, 18.298], [3.847, 5.765, 19.606], [1.927, 3.842, 19.592], [3.846, 1.918, 19.606], [1.927, 7.688, 19.592], [0.007, 5.765, 19.607], [5.774, 3.842, 19.608], [0.007, 1.919, 19.607], [5.774, 7.688, 19.608], [5.774, 5.764, 20.904], [3.849, 3.841, 20.903], [5.773, 1.918, 20.904], [3.85, 7.688, 20.903], [1.927, 5.765, 20.907], [0.007, 3.841, 20.903], [1.926, 1.918, 20.907], [0.008, 7.688, 20.903]]}, "structure_relaxed_in_r2scan": {"lattice_angstrom": [[7.693, 0.0, 0.0], [0.0, 7.693, 0.0], [0.001, -1.933, 36.59]], "species": ["Cu", "Cu", "Cu", "Cu", "Cu", "Cu", "Cu", "Cu", "Be", "Be", "Be", "Be", "Be", "Be", "Be", "Be", "Cu", "Cu", "Cu", "Cu", "Cu", "Cu", "Cu", "Cu", "Si", "Si", "Si", "Si", "Cu", "Cu", "Si", "Si", "Si", "Si", "Si", "Si", "Si", "Si", "Si", "Si", "Si", "Si", "Si", "Si", "Si", "Si", "Si", "Si", "Si", "Si", "Si", "Si", "Si", "Si", "Si", "Si", "Si", "Si", "Si", "Si", "Si", "Si", "Si", "Si", "Si", "Si", "Si", "Si", "Si", "Si", "Si", "Si", "Si", "Si", "Si", "Si", "Si", "Si", "Si", "Si", "Si", "Si", "Si", "Si", "Si", "Si", "Cu", "Cu", "Si", "Si", "Si", "Si", "Cu", "Cu", "Cu", "Cu", "Cu", "Cu", "Cu", "Cu", "Be", "Be", "Be", "Be", "Be", "Be", "Be", "Be", "Cu", "Cu", "Cu", "Cu", "Cu", "Cu", "Cu", "Cu", "Be", "Be", "Be", "Be", "Be", "Be", "Be", "Be", "Cu", "Cu", "Cu", "Cu", "Cu", "Cu", "Cu", "Cu", "Be", "Be", "Be", "Be", "Be", "Be", "Be", "Be", "Cu", "Cu", "Cu", "Cu", "Cu", "Cu", "Cu", "Cu", "Be", "Be", "Be", "Be", "Be", "Be", "Be", "Be"], "cartesian_positions_angstrom": [[1.926, 5.775, -14.406], [1.926, 1.929, -14.406], [5.772, 5.774, -14.413], [5.772, 1.928, -14.413], [0.011, 7.698, -14.353], [3.838, 3.851, -14.353], [3.839, 7.698, -14.353], [0.01, 3.851, -14.353], [5.77, 3.851, -13.131], [5.771, 7.697, -13.132], [1.924, 7.699, -13.078], [1.924, 3.852, -13.079], [0.058, 1.928, -13.082], [0.058, 5.774, -13.082], [3.794, 5.774, -13.082], [3.794, 1.928, -13.082], [5.773, 5.774, -11.93], [5.773, 1.927, -11.93], [0.043, 3.851, -11.753], [3.805, 3.852, -11.754], [3.806, 7.698, -11.753], [0.043, 0.005, -11.753], [1.925, 1.929, -11.688], [1.925, 5.776, -11.687], [7.627, 5.774, -10.311], [7.627, 1.928, -10.311], [3.917, 1.928, -10.312], [3.917, 5.774, -10.312], [5.769, 3.85, -10.285], [5.77, 7.696, -10.284], [1.926, 5.771, -8.958], [1.926, 1.925, -8.958], [5.772, 1.926, -8.76], [5.772, 5.772, -8.76], [1.924, 3.848, -7.578], [1.924, 7.694, -7.578], [5.771, 7.695, -7.387], [5.771, 3.849, -7.386], [3.797, 3.847, -6.126], [3.796, 0.0, -6.126], [0.052, 3.847, -6.125], [0.051, 0.0, -6.125], [3.846, 5.77, -4.76], [3.846, 1.923, -4.76], [0.0, 5.77, -4.76], [0.0, 1.923, -4.76], [5.77, 1.923, -3.4], [5.77, 5.77, -3.4], [1.923, 1.923, -3.4], [1.923, 5.77, -3.4], [5.77, 3.846, -2.04], [5.77, 7.693, -2.04], [1.923, 3.846, -2.04], [1.923, 7.693, -2.04], [0.0, 0.0, -0.68], [0.0, 3.846, -0.68], [3.846, 0.0, -0.68], [3.846, 3.846, -0.68], [0.0, 1.923, 0.68], [0.0, 5.77, 0.68], [3.846, 1.923, 0.68], [3.846, 5.77, 0.68], [1.923, 5.77, 2.04], [1.923, 1.923, 2.04], [5.77, 5.77, 2.04], [5.77, 1.923, 2.04], [1.923, 7.693, 3.4], [1.923, 3.846, 3.4], [5.77, 7.693, 3.4], [5.77, 3.846, 3.4], [3.846, 3.846, 4.76], [3.846, 0.0, 4.76], [0.0, 3.846, 4.76], [0.0, 0.0, 4.76], [3.897, 5.769, 6.125], [3.897, 1.923, 6.125], [7.642, 5.769, 6.125], [7.642, 1.923, 6.125], [1.923, 1.921, 7.387], [1.923, 5.767, 7.386], [5.77, 5.767, 7.578], [5.77, 1.921, 7.578], [1.923, 7.69, 8.76], [1.923, 3.844, 8.76], [5.769, 7.69, 8.959], [5.769, 3.844, 8.959], [1.927, 1.92, 10.285], [1.927, 5.766, 10.286], [0.069, 7.69, 10.312], [0.069, 3.843, 10.312], [3.778, 3.843, 10.313], [3.778, 7.69, 10.313], [5.771, 3.844, 11.69], [5.771, -0.002, 11.69], [7.653, 5.766, 11.755], [7.654, 1.92, 11.754], [3.891, 1.92, 11.756], [3.891, 5.766, 11.756], [1.924, 3.842, 11.932], [1.924, 7.689, 11.932], [3.903, 7.689, 13.084], [3.903, 3.843, 13.084], [7.639, 3.843, 13.084], [7.639, 7.689, 13.084], [5.772, 5.767, 13.081], [5.772, 1.92, 13.08], [1.925, 5.766, 13.133], [1.926, 1.919, 13.134], [7.686, 1.92, 14.356], [7.686, 5.766, 14.356], [3.858, 5.766, 14.356], [3.858, 1.92, 14.356], [1.925, 3.842, 14.415], [1.925, 7.689, 14.415], [5.771, 7.69, 14.409], [5.771, 3.843, 14.409], [5.772, 5.766, 15.694], [3.857, 3.842, 15.695], [5.772, 1.92, 15.694], [3.857, 7.689, 15.695], [1.926, 5.766, 15.696], [-0.007, 3.842, 15.695], [1.926, 1.919, 15.696], [-0.007, 7.689, 15.695], [3.851, 5.766, 16.978], [1.926, 3.842, 16.989], [3.851, 1.919, 16.978], [1.926, 7.689, 16.989], [0.001, 5.766, 16.978], [5.772, 3.843, 17.005], [0.001, 1.919, 16.978], [5.772, 7.689, 17.005], [5.772, 5.766, 18.297], [3.849, 3.842, 18.296], [5.772, 1.919, 18.297], [3.849, 7.689, 18.296], [1.926, 5.766, 18.296], [0.003, 3.842, 18.297], [1.926, 1.919, 18.296], [0.003, 7.689, 18.297], [3.847, 5.765, 19.615], [1.926, 3.842, 19.588], [3.847, 1.919, 19.615], [1.926, 7.689, 19.588], [0.005, 5.765, 19.615], [5.772, 3.842, 19.604], [0.004, 1.919, 19.615], [5.773, 7.689, 19.604], [5.772, 5.765, 20.897], [3.841, 3.842, 20.898], [5.772, 1.919, 20.897], [3.841, 7.688, 20.898], [1.926, 5.766, 20.899], [0.012, 3.842, 20.898], [1.926, 1.92, 20.899], [0.012, 7.688, 20.898]]}}, {"contact_face": "(110)", "contact_strains_percent": [1.7, -4.1], "area_angstrom2": 59.2, "formula": "Be42Cu42Si64", "electron_barrier_eV": 0.62, "hole_barrier_eV": 0.5, "interface_energy_J_per_m2": 1.21, "k_mesh": [4, 4, 1], "largest_force_eV_per_angstrom": 0.034, "relaxation_settled": true, "thickest_mixed_layer_angstrom": 0.0, "contact_atoms": 84, "contact_atoms_over_3.6_angstrom_from_the_semiconductors": 64, "structure_from_the_learned_potential": {"lattice_angstrom": [[7.693, 0.0, 0.0], [0.0, 7.693, 0.0], [-0.006, -0.653, 35.703]], "species": ["Be", "Be", "Be", "Be", "Be", "Be", "Cu", "Cu", "Cu", "Cu", "Cu", "Cu", "Be", "Be", "Cu", "Cu", "Cu", "Cu", "Cu", "Cu", "Be", "Be", "Be", "Be", "Si", "Si", "Si", "Si", "Si", "Si", "Si", "Si", "Si", "Si", "Si", "Si", "Si", "Si", "Si", "Si", "Si", "Si", "Si", "Si", "Si", "Si", "Si", "Si", "Si", "Si", "Si", "Si", "Si", "Si", "Si", "Si", "Si", "Si", "Si", "Si", "Si", "Si", "Si", "Si", "Si", "Si", "Si", "Si", "Si", "Si", "Si", "Si", "Si", "Si", "Si", "Si", "Si", "Si", "Si", "Si", "Si", "Si", "Si", "Si", "Si", "Si", "Si", "Si", "Be", "Be", "Be", "Be", "Cu", "Cu", "Cu", "Cu", "Cu", "Cu", "Be", "Be", "Cu", "Cu", "Cu", "Cu", "Cu", "Cu", "Be", "Be", "Be", "Be", "Be", "Be", "Cu", "Be", "Cu", "Be", "Cu", "Be", "Cu", "Be", "Cu", "Be", "Cu", "Be", "Cu", "Be", "Cu", "Be", "Cu", "Be", "Cu", "Be", "Cu", "Be", "Cu", "Be", "Cu", "Be", "Cu", "Be", "Cu", "Be", "Cu", "Be", "Cu", "Be", "Cu", "Be"], "cartesian_positions_angstrom": [[3.872, 1.278, -14.061], [0.026, 6.423, -14.062], [7.718, 1.279, -14.061], [3.872, 6.423, -14.062], [3.871, 3.851, -14.02], [7.718, 3.85, -14.02], [1.948, 2.552, -14.016], [1.949, 5.152, -14.017], [5.795, 5.152, -14.016], [5.794, 2.551, -14.015], [1.949, 7.698, -13.919], [5.795, 7.698, -13.918], [1.956, 3.849, -12.19], [5.802, 3.85, -12.189], [3.878, 2.587, -12.12], [0.032, 5.115, -12.12], [0.031, 2.587, -12.119], [3.878, 5.115, -12.12], [0.03, 7.698, -12.124], [3.877, 7.698, -12.124], [1.957, 6.332, -12.036], [1.956, 1.366, -12.035], [5.802, 1.367, -12.034], [5.803, 6.332, -12.034], [3.85, 1.289, -10.139], [3.848, 6.414, -10.14], [7.696, 1.29, -10.139], [7.693, 6.414, -10.14], [1.924, 5.892, -8.86], [1.926, 1.807, -8.858], [5.77, 5.892, -8.86], [5.772, 1.807, -8.857], [1.922, 3.85, -7.623], [5.774, 3.85, -7.623], [1.925, 7.695, -7.368], [5.772, 7.695, -7.368], [3.848, 3.847, -6.199], [3.848, 0.0, -6.057], [0.001, 3.847, -6.195], [0.002, 0.0, -6.056], [3.846, 5.77, -4.76], [3.846, 1.923, -4.76], [0.0, 5.77, -4.76], [0.0, 1.923, -4.76], [5.77, 1.923, -3.4], [5.77, 5.77, -3.4], [1.923, 1.923, -3.4], [1.923, 5.77, -3.4], [5.77, 3.846, -2.04], [5.77, 7.693, -2.04], [1.923, 3.846, -2.04], [1.923, 7.693, -2.04], [0.0, 0.0, -0.68], [0.0, 3.846, -0.68], [3.846, 0.0, -0.68], [3.846, 3.846, -0.68], [0.0, 1.923, 0.68], [0.0, 5.77, 0.68], [3.846, 1.923, 0.68], [3.846, 5.77, 0.68], [1.923, 5.77, 2.04], [1.923, 1.923, 2.04], [5.77, 5.77, 2.04], [5.77, 1.923, 2.04], [1.923, 7.693, 3.4], [1.923, 3.846, 3.4], [5.77, 7.693, 3.4], [5.77, 3.846, 3.4], [3.846, 3.846, 4.76], [3.846, 0.0, 4.76], [0.0, 3.846, 4.76], [0.0, 0.0, 4.76], [3.846, 5.769, 6.198], [3.844, 1.922, 6.056], [7.691, 5.769, 6.199], [7.69, 1.922, 6.056], [1.921, 1.919, 7.368], [5.767, 1.918, 7.368], [5.768, 5.766, 7.624], [1.923, 5.767, 7.623], [5.769, 3.722, 8.858], [5.768, 0.115, 8.859], [1.921, 0.115, 8.858], [1.922, 3.722, 8.858], [3.844, 0.631, 10.142], [-0.001, 0.631, 10.142], [3.846, 3.206, 10.142], [0.0, 3.206, 10.142], [1.935, 3.282, 12.044], [5.781, 3.281, 12.044], [1.935, 0.549, 12.045], [5.782, 0.549, 12.046], [0.011, 1.917, 12.122], [3.858, 1.917, 12.122], [3.857, 7.029, 12.123], [0.011, 7.029, 12.123], [3.856, 4.5, 12.123], [0.009, 4.5, 12.123], [5.78, 5.762, 12.19], [1.933, 5.762, 12.19], [1.933, 1.918, 13.924], [5.779, 1.918, 13.925], [5.78, 4.465, 14.023], [1.934, 4.465, 14.023], [5.78, 7.062, 14.022], [1.934, 7.063, 14.022], [3.856, 5.763, 14.023], [0.01, 5.763, 14.023], [3.856, 0.642, 14.062], [0.009, 0.642, 14.062], [0.009, 3.191, 14.062], [3.856, 3.191, 14.062], [0.022, 4.48, 15.942], [1.947, 3.176, 15.92], [3.869, 4.48, 15.942], [5.793, 3.176, 15.92], [0.022, 7.047, 15.942], [1.946, 5.761, 15.918], [3.869, 7.047, 15.942], [5.792, 5.761, 15.919], [0.024, 1.918, 15.96], [1.946, 0.659, 15.916], [3.87, 1.918, 15.96], [5.793, 0.659, 15.916], [5.792, 4.481, 17.855], [0.023, 3.2, 17.854], [1.946, 4.481, 17.854], [3.869, 3.2, 17.854], [5.792, 7.047, 17.843], [0.023, 5.76, 17.85], [1.946, 7.047, 17.843], [3.869, 5.76, 17.85], [5.792, 1.916, 17.866], [0.023, 0.634, 17.852], [1.946, 1.916, 17.865], [3.869, 0.634, 17.852], [3.869, 4.483, 19.765], [5.792, 3.2, 19.79], [0.022, 4.482, 19.765], [1.946, 3.2, 19.79], [3.87, 7.045, 19.745], [5.792, 5.785, 19.786], [0.023, 7.045, 19.745], [1.946, 5.785, 19.786], [3.869, 1.916, 19.765], [5.792, 0.61, 19.792], [0.022, 1.916, 19.765], [1.946, 0.61, 19.791]]}, "structure_relaxed_in_r2scan": {"lattice_angstrom": [[7.693, 0.0, 0.0], [0.0, 7.693, 0.0], [-0.005, -0.68, 35.723]], "species": ["Be", "Be", "Be", "Be", "Be", "Be", "Cu", "Cu", "Cu", "Cu", "Cu", "Cu", "Be", "Be", "Cu", "Cu", "Cu", "Cu", "Cu", "Cu", "Be", "Be", "Be", "Be", "Si", "Si", "Si", "Si", "Si", "Si", "Si", "Si", "Si", "Si", "Si", "Si", "Si", "Si", "Si", "Si", "Si", "Si", "Si", "Si", "Si", "Si", "Si", "Si", "Si", "Si", "Si", "Si", "Si", "Si", "Si", "Si", "Si", "Si", "Si", "Si", "Si", "Si", "Si", "Si", "Si", "Si", "Si", "Si", "Si", "Si", "Si", "Si", "Si", "Si", "Si", "Si", "Si", "Si", "Si", "Si", "Si", "Si", "Si", "Si", "Si", "Si", "Si", "Si", "Be", "Be", "Be", "Be", "Cu", "Cu", "Cu", "Cu", "Cu", "Cu", "Be", "Be", "Cu", "Cu", "Cu", "Cu", "Cu", "Cu", "Be", "Be", "Be", "Be", "Be", "Be", "Cu", "Be", "Cu", "Be", "Cu", "Be", "Cu", "Be", "Cu", "Be", "Cu", "Be", "Cu", "Be", "Cu", "Be", "Cu", "Be", "Cu", "Be", "Cu", "Be", "Cu", "Be", "Cu", "Be", "Cu", "Be", "Cu", "Be", "Cu", "Be", "Cu", "Be", "Cu", "Be"], "cartesian_positions_angstrom": [[3.87, 1.288, -14.09], [0.024, 6.442, -14.094], [7.716, 1.288, -14.09], [3.87, 6.442, -14.095], [3.87, 3.858, -14.034], [7.716, 3.858, -14.034], [1.947, 2.566, -14.043], [1.947, 5.154, -14.05], [5.793, 5.154, -14.05], [5.793, 2.566, -14.043], [1.948, 7.711, -13.933], [5.794, 7.711, -13.933], [1.947, 3.852, -12.192], [5.794, 3.852, -12.192], [3.871, 2.587, -12.142], [0.023, 5.13, -12.165], [0.024, 2.587, -12.142], [3.87, 5.13, -12.165], [0.024, 7.705, -12.139], [3.87, 7.705, -12.14], [1.948, 6.334, -12.137], [1.948, 1.394, -12.117], [5.795, 1.395, -12.116], [5.794, 6.334, -12.137], [3.85, 1.298, -10.156], [3.85, 6.388, -10.161], [7.697, 1.298, -10.156], [7.697, 6.388, -10.161], [1.926, 5.886, -8.852], [1.926, 1.796, -8.851], [5.773, 5.886, -8.852], [5.773, 1.797, -8.851], [1.926, 3.843, -7.608], [5.773, 3.844, -7.609], [1.924, 7.688, -7.362], [5.771, 7.688, -7.362], [3.849, 3.845, -6.192], [3.848, -0.001, -6.055], [0.002, 3.845, -6.192], [0.001, -0.001, -6.055], [3.846, 5.77, -4.76], [3.846, 1.923, -4.76], [0.0, 5.77, -4.76], [0.0, 1.923, -4.76], [5.77, 1.923, -3.4], [5.77, 5.77, -3.4], [1.923, 1.923, -3.4], [1.923, 5.77, -3.4], [5.77, 3.846, -2.04], [5.77, 7.693, -2.04], [1.923, 3.846, -2.04], [1.923, 7.693, -2.04], [0.0, 0.0, -0.68], [0.0, 3.846, -0.68], [3.846, 0.0, -0.68], [3.846, 3.846, -0.68], [0.0, 1.923, 0.68], [0.0, 5.77, 0.68], [3.846, 1.923, 0.68], [3.846, 5.77, 0.68], [1.923, 5.77, 2.04], [1.923, 1.923, 2.04], [5.77, 5.77, 2.04], [5.77, 1.923, 2.04], [1.923, 7.693, 3.4], [1.923, 3.846, 3.4], [5.77, 7.693, 3.4], [5.77, 3.846, 3.4], [3.846, 3.846, 4.76], [3.846, 0.0, 4.76], [0.0, 3.846, 4.76], [0.0, 0.0, 4.76], [3.847, 5.771, 6.191], [3.846, 1.924, 6.054], [7.693, 5.771, 6.191], [7.693, 1.924, 6.054], [1.923, 1.929, 7.361], [5.77, 1.929, 7.361], [5.77, 5.774, 7.608], [1.924, 5.774, 7.608], [5.771, 3.732, 8.851], [5.771, 0.129, 8.85], [1.924, 0.129, 8.85], [1.924, 3.732, 8.851], [3.848, 0.628, 10.154], [0.001, 0.628, 10.154], [3.848, 3.231, 10.159], [0.001, 3.231, 10.159], [1.934, 3.287, 12.131], [5.78, 3.287, 12.131], [1.934, 0.534, 12.112], [5.78, 0.534, 12.113], [0.01, 1.916, 12.138], [3.856, 1.916, 12.138], [3.856, 7.034, 12.141], [0.01, 7.034, 12.141], [3.856, 4.492, 12.163], [0.01, 4.492, 12.163], [5.78, 5.77, 12.19], [1.933, 5.77, 12.189], [1.935, 1.913, 13.929], [5.781, 1.913, 13.93], [5.781, 4.469, 14.046], [1.935, 4.469, 14.046], [5.782, 7.057, 14.04], [1.935, 7.057, 14.04], [3.858, 5.765, 14.031], [0.012, 5.765, 14.031], [3.858, 0.643, 14.087], [0.011, 0.643, 14.087], [0.011, 3.181, 14.091], [3.858, 3.181, 14.091], [0.018, 4.474, 15.963], [1.942, 3.158, 15.911], [3.865, 4.474, 15.963], [5.788, 3.158, 15.911], [0.019, 7.041, 15.964], [1.942, 5.768, 15.931], [3.865, 7.041, 15.964], [5.788, 5.768, 15.931], [0.019, 1.911, 15.98], [1.942, 0.658, 15.924], [3.866, 1.911, 15.98], [5.789, 0.658, 15.924], [5.789, 4.474, 17.859], [0.02, 3.188, 17.857], [1.943, 4.474, 17.859], [3.866, 3.188, 17.856], [5.789, 7.035, 17.853], [0.02, 5.759, 17.862], [1.942, 7.035, 17.853], [3.866, 5.759, 17.862], [5.789, 1.912, 17.865], [0.02, 0.627, 17.859], [1.943, 1.912, 17.865], [3.866, 0.627, 17.859], [3.867, 4.472, 19.756], [5.79, 3.178, 19.788], [0.021, 4.472, 19.756], [1.944, 3.178, 19.787], [3.868, 7.035, 19.739], [5.79, 5.788, 19.807], [0.021, 7.035, 19.739], [1.944, 5.788, 19.807], [3.868, 1.905, 19.755], [5.791, 0.596, 19.794], [0.021, 1.905, 19.755], [1.944, 0.596, 19.794]]}}], "notes_on_the_results": {"notes": ["the search could add or remove atoms at the chemical potentials given, as if from a reservoir, and the interface energy includes what that gained; had the two crystals been their only source, with pure elements left over, the same cells would give 1.20 J/m², or less if those elements reacted in turn"]}, "run_times": ["structure search with the learned potential PET-MAD, 5 runs (148 to 189 atoms): 717 to 1,151 s each on 16 vCPUs (AMD EPYC, Intel Xeon).", "r²SCAN relaxation in our DFT code, 2 runs (148 to 156 atoms): 79 to 206 s each on 16 vCPUs (AMD EPYC, Intel Xeon).", "r²SCAN single point in our DFT code (156 atoms): 604 s on 16 vCPUs (AMD EPYC).", "r²SCAN single point in our DFT code (148 atoms): 176 s on 16 vCPUs (AMD EPYC)."]}